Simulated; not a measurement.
{"material": "amorphous La₀.₈Ga₀.₂O₁.₅ on GaN", "family": "amorphous insulators on GaN and silicon carbide", "design": {"channel": "GaN", "host": "La", "guest": "Ga", "share": 0.2, "nitrogen": 0}, "what": "one cell of amorphous La₀.₈Ga₀.₂O₁.₅", "formula": "Ga8La32O60", "method": "Quenched from the melt with the learned potential PET-MAD, which also gave the vibrations, and relaxed with its cell in r²SCAN (our DFT code). The gap with vibrations is from one snapshot, so its difference from the gap at rest is noisy. A gap is at Γ. It passes over one filled level for every 20 anions, and up to as many empty ones that are spread over fewer than ten atoms. The optical permittivity is from r²SCAN in VASP.", "check_against_measurements": {"summary": "Barriers for holes were compared with 18 photoemission values from three groups, mostly of simple oxides on GaN. A change of insulator within one group's values was 0.63 eV off, against 1.03 eV for predicting no change, but among the metal oxides alone it was hardly better than predicting no change. Barriers for electrons failed the same check (1.6 eV off, no better than no change), and oxynitrides, the interface's own dipole and the other properties are unchecked.", "properties": {"barrier for holes": {"bar": "missed, with an error in a change of 0.63 eV, where 0.5 was allowed and predicting no change gives 1.03", "least_change_taken_as_resolved": "0.65 eV"}}, "failed": {"barrier for electrons": "an error in a change of 1.63 eV, against a bar of 0.50 and 1.60 for predicting no change"}}, "known_limit": "Against 12 measured cases on GaN and SiC, ten of this method's conduction edges were within about 0.8 eV, as often high as low. MgO's was about 3 eV too low, and that of an oxide of Al and Ti 1.5 eV too high. So a change in the barrier for electrons between insulators was no better than predicting none.", "caveats": ["By our own rule, a cell is partly crystallised if its cations' strongest Bragg peak is over half a perfect crystal's. Glassy ones have 0.15 to 0.4 of it, and some lie between.", "The hybrid's gaps of these glasses can miss those of real films by about 2 eV either way. Silica's is 9.9 eV against a measured 8.9 (Afanas'ev and Stesmans, 2000), and MgO's barriers on GaN are 2.3 eV for holes and 0.1 for electrons, against a measured 1.2 and 2.8 (Supardan and colleagues, 2019)."], "quench_ps": 14.4, "partly_crystallised": false, "density_g_cm3": 5.877, "optical_permittivity_zz": 3.986, "gap_ev": {"r2scan": 3.916, "hse06": 4.92, "dielectric_dependent_pbe0": 5.661, "dielectric_dependent_pbe0_with_vibrations": 5.229}, "cations": {"Ga": {"anions_around": 4.0, "median_bond_angstrom": 1.852}, "La": {"anions_around": 6.375, "median_bond_angstrom": 2.457}}, "largest_force_left_ev_angstrom": 0.311, "structure_from_learned_potential": {"lattice_angstrom": [[11.801, 0.0, 0.0], [0.0, 11.801, 0.0], [0.0, 0.0, 11.801]], "sites_fractional": [["Ga", 0.1336, 0.4863, 0.2356], ["O", 0.5826, 0.0638, 0.194], ["O", 0.8538, 0.887, 0.1602], ["La", 0.6611, 0.2467, 0.5566], ["La", 0.2854, 0.4645, 0.9785], ["La", 0.8695, 0.7108, 0.5556], ["La", 0.5559, 0.8356, 0.5082], ["La", 0.9326, 0.9934, 0.3263], ["O", 0.0892, 0.9683, 0.9088], ["O", 0.9958, 0.7857, 0.6916], ["O", 0.8863, 0.9418, 0.5358], ["La", 0.1364, 0.1906, 0.1707], ["O", 0.1635, 0.5547, 0.6159], ["La", 0.4229, 0.7768, 0.8954], ["O", 0.2126, 0.7705, 0.2826], ["La", 0.3686, 0.7034, 0.1746], ["La", 0.7739, 0.7042, 0.9749], ["O", 0.9083, 0.5409, 0.4424], ["Ga", 0.12, 0.7153, 0.4023], ["La", 0.061, 0.9652, 0.6395], ["O", 0.2051, 0.5675, 0.126], ["O", 0.1908, 0.3485, 0.2792], ["La", 0.8271, 0.5981, 0.2718], ["O", 0.6903, 0.9384, 0.378], ["La", 0.3968, 0.3571, 0.2985], ["Ga", 0.7856, 0.4304, 0.7072], ["O", 0.7581, 0.5057, 0.9818], ["O", 0.704, 0.7881, 0.6306], ["La", 0.92, 0.3585, 0.4033], ["Ga", 0.7562, 0.0152, 0.4994], ["Ga", 0.5506, 0.6293, 0.3779], ["O", 0.2481, 0.7436, 0.7979], ["La", 0.639, 0.2384, 0.874], ["O", 0.4708, 0.8691, 0.0796], ["Ga", 0.2249, 0.9452, 0.9827], ["La", 0.4621, 0.0697, 0.0323], ["O", 0.6209, 0.2799, 0.0586], ["La", 0.0712, 0.7219, 0.8553], ["O", 0.6985, 0.6727, 0.4029], ["O", 0.0883, 0.3447, 0.5124], ["La", 0.2038, 0.1679, 0.8536], ["O", 0.5798, 0.0434, 0.8697], ["O", 0.1003, 0.053, 0.4528], ["O", 0.3207, 0.1451, 0.3305], ["O", 0.7535, 0.4134, 0.2546], ["La", 0.4287, 0.0339, 0.7003], ["La", 0.5062, 0.0861, 0.3815], ["O", 0.6301, 0.3912, 0.7163], ["O", 0.9597, 0.6571, 0.0303], ["O", 0.3454, 0.9735, 0.882], ["O", 0.4496, 0.2017, 0.5773], ["O", 0.677, 0.6711, 0.1436], ["La", 0.923, 0.0133, 0.0189], ["O", 0.0248, 0.1654, 0.7448], ["O", 0.829, 0.1594, 0.938], ["La", 0.6024, 0.626, 0.709], ["La", 0.6413, 0.8631, 0.2018], ["O", 0.3257, 0.3929, 0.4933], ["O", 0.9793, 0.758, 0.3482], ["O", 0.5709, 0.2648, 0.3598], ["O", 0.9268, 0.1554, 0.2026], ["O", 0.9834, 0.4639, 0.2095], ["O", 0.8437, 0.8817, 0.8991], ["O", 0.2231, 0.7996, 0.0352], ["O", 0.1264, 0.2973, 0.0027], ["O", 0.6228, 0.753, 0.8593], ["La", 0.5893, 0.4831, 0.0938], ["O", 0.8262, 0.3569, 0.5758], ["La", 0.0568, 0.4106, 0.7088], ["Ga", 0.884, 0.1974, 0.7943], ["O", 0.805, 0.582, 0.7078], ["La", 0.2419, 0.9487, 0.3644], ["O", 0.4187, 0.5608, 0.757], ["La", 0.234, 0.1999, 0.5188], ["O", 0.0833, 0.5193, 0.8722], ["O", 0.235, 0.073, 0.6716], ["O", 0.7907, 0.1528, 0.4254], ["La", 0.9489, 0.4478, 0.0034], ["O", 0.1736, 0.8106, 0.5127], ["O", 0.8787, 0.3586, 0.8133], ["La", 0.7218, 0.2233, 0.214], ["O", 0.0897, 0.974, 0.2072], ["O", 0.7563, 0.1527, 0.7161], ["O", 0.3955, 0.3756, 0.1037], ["O", 0.6216, 0.031, 0.5796], ["La", 0.0598, 0.779, 0.1532], ["O", 0.4306, 0.6018, 0.0156], ["O", 0.4863, 0.5382, 0.2721], ["Ga", 0.189, 0.4656, 0.4912], ["O", 0.4272, 0.2313, 0.8388], ["O", 0.3945, 0.9629, 0.491], ["La", 0.4103, 0.372, 0.6906], ["O", 0.2588, 0.0834, 0.056], ["O", 0.2257, 0.3239, 0.7337], ["O", 0.1626, 0.5654, 0.3743], ["La", 0.7094, 0.9326, 0.771], ["O", 0.4949, 0.7748, 0.3198], ["O", 0.4931, 0.6359, 0.526], ["La", 0.3093, 0.6924, 0.6275], ["O", 0.4633, 0.8274, 0.6941]]}, "structure_after_r2scan": {"lattice_angstrom": [[12.177, -0.291, -0.717], [-0.291, 11.188, -0.208], [-0.717, -0.208, 12.422]], "sites_fractional": [["Ga", 0.1179, 0.4744, 0.2556], ["O", 0.576, 0.0647, 0.1753], ["O", 0.8582, 0.8431, 0.1248], ["La", 0.64, 0.2524, 0.5483], ["La", 0.2736, 0.4117, 0.002], ["La", 0.8403, 0.7305, 0.5722], ["La", 0.5263, 0.8708, 0.5083], ["La", 0.9352, 0.9627, 0.3038], ["O", 0.1023, 0.9485, 0.9541], ["O", 0.998, 0.8035, 0.6882], ["O", 0.8709, 0.9373, 0.5049], ["La", 0.1421, 0.1732, 0.1932], ["O", 0.1699, 0.5412, 0.6353], ["La", 0.4249, 0.7392, 0.9024], ["O", 0.2235, 0.7413, 0.2558], ["La", 0.3705, 0.6941, 0.1719], ["La", 0.7759, 0.6983, 0.9647], ["O", 0.9375, 0.5866, 0.4615], ["Ga", 0.0607, 0.6755, 0.4332], ["La", 0.0505, 0.9751, 0.6033], ["O", 0.244, 0.4774, 0.1865], ["O", 0.0747, 0.3266, 0.2967], ["La", 0.8312, 0.6043, 0.2665], ["O", 0.7487, 0.9831, 0.3038], ["La", 0.3918, 0.388, 0.3166], ["Ga", 0.7842, 0.4508, 0.7044], ["O", 0.7696, 0.4724, 0.9683], ["O", 0.6851, 0.8241, 0.631], ["La", 0.9244, 0.3569, 0.4355], ["Ga", 0.761, 0.0308, 0.4493], ["Ga", 0.5708, 0.6552, 0.3687], ["O", 0.2596, 0.7768, 0.7849], ["La", 0.6783, 0.2829, 0.8861], ["O", 0.4744, 0.8269, 0.0709], ["Ga", 0.254, 0.9376, 0.027], ["La", 0.4752, 0.1452, 0.0314], ["O", 0.6477, 0.2722, 0.0704], ["La", 0.0904, 0.7361, 0.8484], ["O", 0.7191, 0.6934, 0.3875], ["O", 0.1039, 0.3164, 0.544], ["La", 0.1599, 0.1259, 0.8607], ["O", 0.5645, 0.0828, 0.87], ["O", 0.0997, 0.0442, 0.4359], ["O", 0.2958, 0.1932, 0.3284], ["O", 0.8037, 0.4047, 0.2842], ["La", 0.4028, 0.0297, 0.7432], ["La", 0.4544, 0.0806, 0.3077], ["O", 0.6317, 0.4081, 0.7153], ["O", 0.9643, 0.6599, 0.9726], ["O", 0.3246, 0.0212, 0.9174], ["O", 0.4424, 0.1984, 0.6415], ["O", 0.6845, 0.6485, 0.1274], ["La", 0.9271, 0.0076, 0.0195], ["O", 0.0048, 0.1514, 0.7312], ["O", 0.8373, 0.1515, 0.9076], ["La", 0.5951, 0.6439, 0.691], ["La", 0.6403, 0.8539, 0.1793], ["O", 0.3266, 0.3923, 0.505], ["O", 0.9976, 0.76, 0.3173], ["O", 0.5344, 0.2639, 0.3726], ["O", 0.9057, 0.1224, 0.1804], ["O", 0.0051, 0.545, 0.1729], ["O", 0.8278, 0.8832, 0.8903], ["O", 0.234, 0.7724, 0.0239], ["O", 0.1262, 0.2498, 0.0148], ["O", 0.6116, 0.7545, 0.8578], ["La", 0.572, 0.4648, 0.0844], ["O", 0.8032, 0.3901, 0.5711], ["La", 0.0826, 0.3941, 0.7298], ["Ga", 0.8725, 0.1921, 0.7708], ["O", 0.7929, 0.6124, 0.7236], ["La", 0.2111, 0.9055, 0.3601], ["O", 0.4225, 0.5894, 0.7423], ["La", 0.2643, 0.1815, 0.5143], ["O", 0.1098, 0.5079, 0.8902], ["O", 0.2216, 0.068, 0.6784], ["O", 0.8048, 0.189, 0.4311], ["La", 0.9584, 0.4515, 0.9902], ["O", 0.1513, 0.7941, 0.5088], ["O", 0.8869, 0.3636, 0.7937], ["La", 0.7412, 0.1997, 0.2263], ["O", 0.087, 0.9628, 0.1961], ["O", 0.737, 0.1491, 0.6966], ["O", 0.413, 0.3193, 0.1261], ["O", 0.6192, 0.0469, 0.4782], ["La", 0.063, 0.7519, 0.1355], ["O", 0.41, 0.5709, 0.0149], ["O", 0.5084, 0.5472, 0.2616], ["Ga", 0.19, 0.4484, 0.5109], ["O", 0.4928, 0.3432, 0.9076], ["O", 0.3696, 0.9892, 0.4597], ["La", 0.4169, 0.3782, 0.7397], ["O", 0.3096, 0.035, 0.1444], ["O", 0.2447, 0.3151, 0.8146], ["O", 0.1497, 0.5491, 0.3981], ["La", 0.6908, 0.9552, 0.7871], ["O", 0.5116, 0.8027, 0.3115], ["O", 0.5135, 0.6518, 0.5006], ["La", 0.2985, 0.7048, 0.6276], ["O", 0.4592, 0.8493, 0.6778]]}, "run_times": ["r²SCAN and HSE06 on the channel's crystal in our DFT code (4 atoms): 11 s on 16 vCPUs (Intel Xeon).", "melt, quench and vibrations of the glass with PET-MAD, 6 runs (100 atoms): 1,781 to 2,441 s each on 4 vCPUs (AMD EPYC).", "r²SCAN relaxation of the glass in our DFT code, 6 runs (100 atoms): 227 to 1,000 s each on 16 vCPUs (AMD EPYC, Intel Xeon).", "levels of the glass in our DFT code, once with HSE06 and twice with dielectric-dependent PBE0, 6 runs (100 atoms): 299 to 609 s each on 16 vCPUs (AMD EPYC).", "melt and quench of the insulator on the channel with PET-MAD, 10 runs (277 atoms): 697 to 1,964 s each on 16 vCPUs (AMD EPYC, Intel Xeon).", "r²SCAN relaxation of the stack in our DFT code, 10 runs (367 atoms): 498 to 1,715 s each on 16 vCPUs (AMD EPYC, Intel Xeon)."]}